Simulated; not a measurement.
{"formula": "CaMg5Sb4", "space_group": "P-3m1", "property": "effective masses", "method": {"name": "r²SCAN+rVV10 without spin–orbit coupling or phonons, as the bare bands' conductivity masses, averaged over each edge's carriers at 300 K", "program": "The DFT code and BoltzTraP2 26.3.1", "known_error": "In our tests against HSE06 with spin–orbit coupling, r²SCAN's mean masses were 8% off for the electrons of 12 semiconductors and 13% off for the holes of nine, which were mostly too light."}, "notes": ["A carrier's mass is the harmonic mean over directions.", "The distance to the next band is the least at one k-point, among the states within 0.1 eV of the edge.", "Spin–orbit coupling on its heavy atoms can change the masses markedly.", "Coordinates of k are in the reciprocal axes of the conventional cell.", "The remaining notes are on the crystal's structure and ground state.", "Without spin–orbit coupling, a narrow gap in r²SCAN+rVV10 of a compound of Sb, Te, Hg or Tl can be too wide as well as too narrow.", "With spin–orbit coupling a gap in r²SCAN+rVV10 is usually too narrow, so it needn't be nearer the real one than the gap without."], "structure": {"cell": {"a": 4.599, "c": 14.75}, "sites": [["Ca", "1a", 0, 0, 0], ["Mg", "1b", 0, 0, 0.5], ["Mg", "2d", "1/3", "2/3", 0.1907], ["Mg", "2d", "1/3", "2/3", 0.6769], ["Sb", "2d", "1/3", "2/3", 0.3889], ["Sb", "2d", "1/3", "2/3", 0.874]], "relaxed_in": "r²SCAN+rVV10", "starting_structure": "a calculated one, made by putting other elements into a structure from the Materials Project or the Crystallography Open Database and relaxing it with the learned potential PET-OMat"}, "values": {"electron_mass_mₑ": 0.33, "electron_masses_by_direction_mₑ": {"in the ab plane": 0.24, "along c": 1.1}, "electron_density_of_states_mass_mₑ": 1.4, "effective_density_of_conduction_states_at_300_K_per_cm3": 4.3e+19, "conduction_bottom_at": "near k = (0, 0.48, 0.2)", "distance_to_the_next_conduction_band_eV": 0.32, "hole_mass_mₑ": 0.3, "hole_masses_by_direction_mₑ": {"in the ab plane": 0.86, "along c": 0.13}, "hole_density_of_states_mass_mₑ": 0.43, "effective_density_of_valence_states_at_300_K_per_cm3": 7.1e+18, "valence_top_at": "Γ", "distance_to_the_next_valence_band_eV": 0.2}, "ground_state": {"method": "r²SCAN+rVV10", "program": "dft", "energy_above_hull_meV_per_atom": 5, "magnetic_order": "none"}, "run_times": {"this_property": ["r²SCAN+rVV10 single point with band energies, 2 runs (10 atoms, 144 k-points): 9 s (bands at 1 k-point) and 16 s (bands at 27 k-points) on 4 vCPUs (AMD EPYC).", "r²SCAN+rVV10 single point with band energies, 5 runs (10 atoms, 144 k-points): from 11 s (bands at 154 k-points) to 23 s (bands at 252 k-points) on 16 vCPUs (AMD EPYC), summing to 84 s.", "BoltzTraP2, band interpolation and Boltzmann transport (10 atoms, 5 bands, 646 irreducible k-points): 14 s on 4 vCPUs (Intel Xeon).", "Together these used 25 vCPU-minutes."]}}